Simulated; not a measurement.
{"formula": "GeO", "space_group": "Pca2_1", "property": "spin–orbit splittings at the band edges", "method": {"name": "r²SCAN with spin–orbit coupling", "program": "dft", "known_error": "In our tests on 11 semiconductors with no atom heavier than tellurium, r²SCAN's split-off energies were typically 5% under the measured ones (in Carrier and Wei, arXiv:cond-mat/0403409), while its gaps are usually too narrow, and its spin splittings have had only one test against measurement (Sakano et al., arXiv:1205.3005)."}, "notes": ["The bands, and so the gap, were made self-consistent with spin–orbit coupling, with no atom moved.", "Coordinates of k are in the reciprocal axes of the conventional cell.", "The remaining notes are on the crystal's structure and ground state.", "The gap in r²SCAN+rVV10 is typically 20 to 30% too narrow, by our tests."], "values": {"r²SCAN_gap_without_the_coupling_eV": 2.22, "r²SCAN_gap_with_the_coupling_eV": 2.21, "valence_top_at": "near k = (0.01, 0, 0)", "conduction_bottom_at": "near k = (0.01, 0.16, 0)", "valence_spin_splitting_meV": 0, "valence_spin_splitting_coefficient_α_eV_Å": "under 0.05", "conduction_spin_splitting_meV": 2}, "structure": {"cell": {"a": 5.054, "b": 5.268, "c": 4.739}, "sites": [["Ge", "4a", 0.0372, 0.22, 0], ["O", "4a", 0.1232, 0.0951, 0.369]], "relaxed_in": "r²SCAN+rVV10", "starting_structure": "a guess, made by putting other elements into another crystal's structure, and relaxing or resizing it with learned potentials"}, "ground_state": {"method": "r²SCAN+rVV10", "program": "dft", "energy_above_hull_meV_per_atom": 170, "magnetic_order": "none"}, "notes_on_the_results": {"notes": ["Without the coupling, neither edge is a threefold level that lies clear of the other bands, so no split-off energy is given.", "Spins at the valence edge: the band's two branches lie within 1 meV of each other. Near Γ they have no splitting that is linear in k, or one with a coefficient under 0.05 eV Å.", "Spins at the conduction edge: the band's two branches lie 2.3 meV apart. The edge lies 0.187 Å⁻¹ from Γ, where time reversal makes them meet, and 76 meV lower than the band there. That is more than the splitting, so the edge has been moved by something else, and no Rashba coefficient describes it."]}, "run_times": {"this_property": ["r²SCAN single point, 2 runs (8 atoms): 4 s (96 k-points) and 19 s (300 k-points) on 4 vCPUs.", "r²SCAN single point with band energies, 2 runs (8 atoms, 96 k-points): 7 s (bands at 21 k-points) and 15 s (bands at 114 k-points) on 4 vCPUs (AMD EPYC).", "r²SCAN+SOC single point with band energies (8 atoms, 96 k-points, with a search for the band edges): 2.0 min on 16 vCPUs (Intel Xeon).", "Together these used 35 vCPU-minutes."]}}